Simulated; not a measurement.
{"formula": "CuGa2Cl8", "space_group": "P2_1/c", "property": "band gap", "method": {"name": "HSE06, without phonons or spin–orbit coupling", "program": "dft", "known_error": "In our tests on 44 magnetic insulators of 3d metals, HSE06 missed the measured gap, mostly an edge of absorption, by 0.7 eV on average, and was usually too wide."}, "notes": ["The least direct gap is taken within one spin.", "HSE06's band edges were sought on its k-mesh, at points where the ground state's bands lie at or near their edges, and where its own levels pointed to a narrower gap. So a place that symmetry doesn't fix is usually taken from those bands, and is only rough.", "Excitations within a partly filled d shell can absorb light far below this gap.", "Coordinates of k are in the reciprocal axes of the conventional cell.", "The remaining notes are on the crystal's structure and ground state.", "r²SCAN+rVV10 can choose the wrong magnetic order, or give one to a crystal that really has none."], "caution": "The crystal's structure or ground state is in some doubt; see the notes after the results.", "structure": {"cell": {"a": 6.351, "b": 7.35, "c": 12.016, "beta": 93.21}, "sites": [["Cu", "2a", 0, 0, 0], ["Ga", "4e", 0.1895, 0.2374, 0.6919], ["Cl", "4e", 0.1328, 0.7309, 0.3942], ["Cl", "4e", 0.1716, 0.2259, 0.3687], ["Cl", "4e", 0.3046, 0.0042, 0.1142], ["Cl", "4e", 0.3543, 0.0064, 0.6372]], "relaxed_in": "r²SCAN+rVV10", "starting_structure": "a measured one from the Crystallography Open Database"}, "values": {"band_gap_eV": 2.97, "gap_type": "between opposite spins", "valence_top_at": "zone-boundary point k = (0.5, 0, 0)", "conduction_bottom_at": "near k = (0.33, 0, 0)", "least_direct_gap_eV": 3.04, "least_direct_gap_at": "near k = (0, 0.33, 0)", "sizes_of_the_largest_moments_within_atomic_spheres_μB": {"Cu": 0.67}}, "ground_state": {"method": "r²SCAN+rVV10", "program": "dft", "energy_above_hull_meV_per_atom": 0, "band_gap_eV": 1.22, "magnetic_order": "ferromagnetic", "kind_of_order_is_decided_in_this_method": false}, "notes_on_the_results": {"notes": ["The valence top is in the majority spin, and the conduction bottom in the other.", "At their nearest, the two edges' k-points lie 0.17 Å⁻¹ apart.", "The remaining notes are on the crystal's structure and ground state.", "Its volume ends 5% smaller than in the measured structure from which it began. The calculation leaves out thermal and zero-point expansion.", "The magnetic order is undecided, since the lowest states are too close to rank with confidence."]}, "run_times": {"this_property": ["HSE06 single point with band energies (22 atoms, 18 k-points, bands at 7 k-points, spin-polarised): 41 s on 32 vCPUs (AMD EPYC)."]}}